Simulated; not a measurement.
{"formula": "Mg2TiO4", "space_group": "Fd-3m", "property": "point defect", "of": {"defect": "interstitial H"}, "method": {"name": "r²SCAN supercell at one k-point, searched from several starting structures in PBEsol, corrected for its size, and set against HSE06's band edges", "program": "VASP 6.6.1, with our DFT code for the band edges and the permittivity, and pydefect 0.10.1 for the correction", "known_error": "Hydrogen's levels were 0.07 eV from measured ones on average in eight semiconductors, though in wide gaps it came out deep where a shallow state is also seen; formation energies were 0.5 eV off for Schottky and Frenkel pairs, nearly all in halides, and a like calculation of neutral oxygen vacancies was 0.8 eV off."}, "notes": ["Charges from +1 to −1 were calculated, in a supercell of 84 atoms whose images lie 10.3 Å apart. There, at one mean-value k-point, away from Γ, VASP relaxed ten defect structures with PBEsol, and then, with r²SCAN, the best at each charge that the defect held. A relaxation stops, often at its first step in the second functional, once it is predicted to gain under 4 meV more in the first or 8 meV in the second, and that gain is counted. One that runs out of steps may have up to 50 meV left. The size correction (after Kumagai and Oba) uses a static permittivity of 9.6.", "Only its likeliest places were calculated, so a lower one may have been missed. Only the nearest neighbours are listed, so longer bonds may be left out. In such a compound of Ti, HSE06's gap may be too wide as well as too narrow, and the levels' depths err with it. The edges' error also passes into the formation energies of charged states, and of those with a shallow or localised carrier.", "The remaining notes are on the crystal's structure and ground state.", "In a wide-gap oxide of Ti, V, Nb, Ta, Mo or W, the gap in r²SCAN is typically 0 to 15% below the measured edge of absorption, by our tests."], "caution": "Some of these results are doubtful; see the notes after them.", "values": {"host_band_gap_eV": 6.3, "stable_charges": [1, -1], "transition_levels": [{"charges": "+1/-1", "above_valence_band_eV": 4.3, "below_conduction_band_eV": 2.0}], "formation_energy_with_fermi_level_at_valence_band_top_eV": {"+1": -1.76, "0": 3.03, "-1": 6.84}, "formation_energy_with_fermi_level_in_mid_gap_eV": 1.39, "growth_for_these_energies": {"favours_the_defect": "most", "chemical_potentials_from_elements_at_0_K_eV": {"H": -0.71}, "in_equilibrium_with": ["H₂ gas at 1000 K and 1 bar"]}, "capture_of_a_carrier": {"charge_before": -1, "captures": "hole", "zero_phonon_line_eV": 3.81, "relaxation_energy_eV": 1.81, "mean_phonon_energy_meV": null, "huang_rhys_factor": null, "classical_barrier_to_nonradiative_capture_eV": null, "emission_peak_if_radiative_eV": 2.0, "emission_width_at_300_K_eV": 0.82}}, "structure": {"origin_choice": 2, "cell": {"a": 8.378}, "sites": [["Mg", "16c", 0, 0, 0], ["Ti", "8b", 0.375, 0.375, 0.375], ["O", "32e", 0.2482, 0.2482, 0.2482]], "relaxed_in": "r²SCAN", "starting_structure": "a calculated one from the Open Quantum Materials Database"}, "ground_state": {"method": "r²SCAN", "program": "our DFT code", "energy_above_hull_meV_per_atom": 0, "magnetic_order": "none"}, "notes_on_the_results": {"notes": ["Aligned by the mean electrostatic potential, HSE06's valence-band top lies 0.76 eV below r²SCAN's, and its conduction-band bottom 0.56 eV above r²SCAN's, whose gap is 4.97 eV with the supercell's settings. Unless it is said below, a deep level stays put while those edges move, so its depth changes by that edge's shift.", "The level (+1/−1) takes more than one electron at once (negative U), and there the charge 0 lies 0.49 eV higher.", "At a charge of +1, it has 1 O at 1.05 Å. At a charge of −1, it has 2 Ti at 1.70 Å.", "At a charge of −1 the defect can capture a hole from the valence-band top, which frees 3.81 eV. The atoms then rearrange, by 4.2 amu^½ Å in mass-weighted distance, and give 1.81 eV to phonons, so the emission peaks at 2.00 eV. Of that relaxation, 0.35 eV is the correction for the cell's size, mostly for the ions' polarisation beyond it. The motion and its forces are only those within the cell. An atom moves by 1.5 Å or more, so that distance is too long if a like site lies nearer. By the forces that set off that motion, the phonons' mean energy is 49 meV, and so the Huang–Rhys factor is 37. That makes the band 0.70 eV wide at half its height in the cold, and 0.82 eV at 300 K. The two states' parabolas cross 0.55 eV up, which is the classical barrier to capture without light. Any error in HSE06's gap passes into these energies. This capture is at the level (0/−1), 3.81 eV above the valence-band top and 2.49 eV below the conduction-band bottom. That isn't among the levels above, since the state at a charge of 0 misses being stable by 0.49 eV where it comes nearest. In that state, with one unpaired electron and 87% of the atoms' spin on one Ti, it has 1 O at 1.01 Å. One pair of parabolas doesn't describe so long a move, so the phonons' energy, the Huang–Rhys factor and the barrier can't be trusted. The hole is taken from its band's edge, though by this method it first traps itself in this crystal, by 0.57 eV, which would lower the zero-phonon line by as much. In our tests in GaN, this method's emission peaks were 0.15 to 0.9 eV too low.", "H₂ is taken as no richer than at 1000 K and 1 bar, and all else is at 0 K. Steam and hydrogen's other gaseous compounds are counted only as solids at 0 K, so in a crystal that hydrogen reduces easily the true formation energy is higher. With the Fermi level less than 1.76 eV above the valence-band top its energy is below zero, so it would form until it had pushed the Fermi level back."]}, "run_times": {"this_property": ["Our DFT code, r²SCAN single point (14 atoms, 4×4×4 k-mesh): 5 s on 4 vCPUs (AMD EPYC).", "Our DFT code, HSE06 single point with band energies (14 atoms, 4×4×4 k-mesh, bands at 1 k-point): 31 s on 16 vCPUs (AMD EPYC).", "Our DFT code, r²SCAN single point with band energies (14 atoms, 5×5×5 k-mesh, bands at 4 k-points): 9 s on 4 vCPUs (AMD EPYC).", "Our DFT code, r²SCAN DFPT Γ-point phonons, permittivity and Born charges with their ground state (14 atoms, 4×4×4 k-mesh, further k-points of its own for the field's response): 22 s on 16 vCPUs (AMD EPYC).", "pydefect, finite-size charge corrections, 11 runs: 2 to 3 s each on 4 vCPUs (AMD EPYC), summing to 31 s.", "Its runs, timed or not, include those on the perfect crystal, and any on an element, but not those behind its hull of competing phases."]}}